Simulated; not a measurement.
{"formula": "Sc4AgS2", "space_group": "Cmcm", "property": "relaxed structure and formation energy", "method": {"name": "r²SCAN", "program": "dft", "known_error": "On compounds other than oxides and halides in our tests, it missed measured formation enthalpies by 0.06 eV per atom and volumes by 1.6% on average. Its competing phases and elements may have used any of our builds. Put on one zero, their energies agreed within 0.13 meV per atom in nine of ten, but about one magnetic run in fifty ended in another state."}, "notes": ["A learned potential took the relaxation's first steps, and DFT finished it. No distortion of lower symmetry was looked for, except any that an order of spins or orbitals brings, so the crystal may be unstable against one.", "The hull is built from a list of measured and predicted phases of these elements, in the same method. Most of those were relaxed by a learned potential and then loosely by DFT, which in a few left the potential's cell as it was.", "In our tests the cohesive energies of 22 transition metals missed by 0.4 eV per atom on average, and a compound carries its elements' errors in proportion.", "The states at the Fermi level are averaged over about 0.1 eV.", "A label such as Sc1 counts that element's sites, in the structure's order.", "The formation energy is relative to hcp Sc (ferromagnetic in r²SCAN, unlike the real metal; the moments lower that metal by about 40 meV per Sc atom), fcc Ag and orthorhombic S₈.", "Our list of phases has no other structure of this formula, so none was compared."], "values": {"formation_energy_eV_per_atom": -1.3, "energy_above_hull_meV_per_atom": 7, "cohesive_energy_eV_per_atom": 4.86, "band_gap_eV": 0.0, "states_at_fermi_level_per_eV_per_atom": 0.48, "unenhanced_sommerfeld_coefficient_mJ_per_K2_per_mol_of_atoms": 1.14, "density_g_per_cm3": 4.19, "volume_Å3_per_atom": 19.9, "magnetic_order": "none", "dimensions_of_bonding": 3, "is_polar": false, "nearest_neighbours_Å": {"Sc–S": 2.54, "Sc–Ag": 2.81}, "neighbours": {"Sc1": "4 S at 2.56 Å, 2 Ag at 3.44 Å and 8 Sc (2 at 3.60 and 6 at 3.64 Å)", "Sc2": "2 S at 2.56 Å, 2 Ag at 2.81 Å and 6 Sc (4 at 3.46 and 2 at 3.64 Å)", "Sc3": "3 S (1 at 2.54 and 2 at 2.56 Å), 2 Ag at 2.85 Å and 10 Sc at 3.31 to 3.64 Å", "Ag": "8 Sc (2 at 2.81, 4 at 2.85 and 2 at 3.44 Å)", "S": "6 Sc (1 at 2.54 and 5 at 2.56 Å) [SSc₆ octahedron, angles 85 to 94°]"}, "shortest_distances_of_other_pairs_Å": {"Ag–Ag": 3.64}, "lowest_mixture_of_other_formulas": [{"formula": "AgSc6S4", "space_group": "Cmcm", "share_of_atoms": 0.786, "formation_energy_eV_per_atom": -1.61, "structure_is_by_analogy": true}, {"formula": "Sc2Ag", "space_group": "Fd-3m", "share_of_atoms": 0.214, "formation_energy_eV_per_atom": -0.195, "structure_is_from": "Alexandria"}], "energy_above_that_mixture_meV_per_atom": 7}, "structure": {"cell": {"a": 3.64, "b": 12.046, "c": 12.709}, "sites": [["Sc", "4a", 0, 0, 0], ["Sc", "4c", 0, 0.4311, 0.25], ["Sc", "8f", 0, 0.2708, 0.62], ["Ag", "4c", 0, 0.1091, 0.25], ["S", "8f", 0, 0.3637, 0.0591]], "relaxed_in": "r²SCAN", "before_relaxation": {"source": "a calculated one from the Alexandria database", "space_group": "Cmcm", "cell": {"a": 3.656, "b": 12.062, "c": 12.726}, "sites": [["Sc", "4a", 0, 0, 0], ["Sc", "4c", 0, 0.4312, 0.25], ["Sc", "8f", 0, 0.2709, 0.6186], ["Ag", "4c", 0, 0.109, 0.25], ["S", "8f", 0, 0.3639, 0.0597]]}}, "notes_on_the_results": {"notes": ["Through its 4 S, Sc1 shares edges with 4 Sc, and corners with 12 Sc (Sc–S–Sc 91 to 179°). Through its 2 S, Sc2 shares corners with 10 Sc (Sc–S–Sc 85 to 172°). Through its 3 S, Sc3 shares edges with 3 Sc, and corners with 9 Sc (Sc–S–Sc 85 to 179°). That count leaves out Ag.", "The relaxed crystal is itself among the listed phases, one from Alexandria.", "No lower state came from starting with parallel or opposed spins."]}, "run_times": {"relaxation_and_ground_state": ["The learned potential PET-MAD, first guess at the structure, which DFT may not use (14 atoms): 10 s on 4 vCPUs (AMD EPYC).", "r²SCAN single point, 7 runs (14 atoms): from 16 s (40 k-points, spin-polarised) to 91 s (180 k-points, spin-polarised, light settings) on 4 vCPUs (Intel Xeon), summing to 6.3 min.", "r²SCAN single point, 5 runs (spin-polarised, light settings): from 13 s (14 atoms, 180 k-points) to 37 s (28 atoms, 90 k-points) on 16 vCPUs (AMD EPYC), summing to 1.9 min.", "r²SCAN relaxation (14 atoms, 180 k-points, 6 steps): 52 s on 4 vCPUs (Intel Xeon 6975P-C).", "r²SCAN single point with band energies (14 atoms, 225 k-points, bands at 147 k-points): 24 s on 16 vCPUs (AMD EPYC).", "Together these used 66 vCPU-minutes."]}}